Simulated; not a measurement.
{"formula": "In4Ga5Sn", "space_group": "P4/nmm", "property": "orbital make-up of the electronic states", "method": {"name": "r²SCAN, with Löwdin's projections of the states", "program": "our DFT code", "known_error": "In our tests on 61 crystals, our DFT code and VASP agreed within 0.05 eV on a centre and 1 point on a share nine times in ten, but another choice of orbitals often changes a share by 10 to 60% of itself, and typically moves a centre by 0.1 eV, or by 0.3 for an early metal's d and 0.7 for a metal's p."}, "notes": ["Our DFT code projects the states on free atoms' orbitals, made orthogonal by Löwdin's method, and our own script averages over energy, so counts and shares are approximate.", "A shell's centre is the mean energy of the middle 80% of its filled states, over all its element's atoms, and its marks are the means around their 10% and 90% points. Its count includes its share of the bonds, so a formally empty shell has one too.", "Energies are from the Fermi level, and states are counted down to −17 eV. A shell may have gaps between its marks, so its centre is a mean and needn't be a level. Weight in a distant band can pull a mark far out, and the centre too.", "Densities of states are of both spins, and are converged to about 5%, except beside narrow peaks and in dips. Those at the Fermi level are averaged over about 0.1 eV, so beside a steep edge they take in its tail.", "The rest of the states lies in shells that aren't named, such as most elements' outer s, or in no orbital, as between the atoms.", "These states are calculated without spin–orbit coupling, which would split In 5p and Sn 5p.", "The remaining notes are on the crystal's structure and ground state.", "r²SCAN puts grey tin, the reference for Sn, about 0.1 eV per atom too far below white tin, the metal (against the real difference in Mehl et al., arXiv:2010.07168). So a metal's formation energy can be about 0.1 eV too high for each Sn atom, as our fit to measured intermetallics also finds, with a wide scatter. That changes its energy above the hull only where elemental Sn is a competing phase."], "values": {"filled_shells": {"In 5s": {"electrons_per_atom": 1.2, "centre_eV": -4.97, "lower_mark_eV": -8.8, "upper_mark_eV": -1.2}, "In 5p": {"electrons_per_atom": 1.8, "centre_eV": -3.5, "lower_mark_eV": -8.5, "upper_mark_eV": -0.6}, "Ga 4s": {"electrons_per_atom": 1.1, "centre_eV": -6.18, "lower_mark_eV": -10.2, "upper_mark_eV": -1.9}, "Ga 4p": {"electrons_per_atom": 2.0, "centre_eV": -3.86, "lower_mark_eV": -8.7, "upper_mark_eV": -0.8}, "Sn 5s": {"electrons_per_atom": 1.7, "centre_eV": -6.28, "lower_mark_eV": -9.2, "upper_mark_eV": -2.2}, "Sn 5p": {"electrons_per_atom": 1.9, "centre_eV": -2.75, "lower_mark_eV": -7.6, "upper_mark_eV": -0.3}}, "states_at_the_fermi_level_per_eV_per_atom": 0.42, "mean_states_per_eV_per_atom_in_ranges_from_the_fermi_level": {"−1.5 to 0 eV": 0.42, "−0.3 to 0 eV": 0.37, "0 to 0.3 eV": 0.42, "0 to 1.5 eV": 0.41}, "shares_at_the_fermi_level_percent": {"Ga 4p": 30, "In 5p": 26, "Sn 5p": 19, "Ga 4s": 11, "In 5s": 11, "Sn 5s": 1, "the rest": 2}, "states_at_the_fermi_level_per_eV_per_atom_of_its_element": {"In 5s": 0.12, "In 5p": 0.27, "Ga 4s": 0.096, "Ga 4p": 0.25, "Sn 5s": 0.044, "Sn 5p": 0.8}}, "structure": {"origin_choice": 2, "cell": {"a": 8.773, "c": 5.996}, "sites": [["In", "8i", 0.25, 0.512, 0.4709], ["Ga", "2c", 0.25, 0.25, 0.7612], ["Ga", "8j", 0.0948, 0.0948, 0.068], ["Sn", "2a", 0.75, 0.25, 0]], "relaxed_in": "r²SCAN", "starting_structure": "a calculated one from the Alexandria database"}, "ground_state": {"method": "r²SCAN", "program": "our DFT code", "energy_above_hull_meV_per_atom": 82, "magnetic_order": "none"}, "notes_on_the_results": {"notes": ["Within 1.5 eV of the Fermi level the density of states, per eV and atom and averaged over about 0.1 eV, is highest (0.50) at −1.20 eV. Within 1.5 eV of the Fermi level it is lowest (0.32) at +1.10 eV.", "The remaining notes are on the crystal's structure and ground state.", "The crystal's relaxation began in space group Pmmn with 20 atoms in the primitive cell, and ended within 0.03 Å of the higher symmetry of space group P4/nmm."]}, "run_times": {"this_property": ["Our DFT code, r²SCAN single point with density of states (20 atoms, 96 k-points, 704-point k-mesh for the density of states): 2.0 min on 16 vCPUs (Intel Xeon)."]}}